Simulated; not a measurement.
{"formula": "WMo3", "space_group": "R-3m", "property": "electric field gradients and quadrupole couplings", "method": {"name": "r²SCAN", "program": "dft", "known_error": "In our tests on 74 crystals, 83 quadrupole couplings of various elements lay typically 10% from the measured ones, and within 25% four times in five, though small ones can be far off."}, "notes": ["The gradients are for atoms at rest. Vzz is the tensor's principal value of largest size. A coupling is the size of eQVzz/h, for the isotope's tabulated quadrupole moment Q (Stone, IAEA, INDC(NDS)-0833, 2021).", "Spin–orbit coupling is left out, which can move the gradients at and beside W. In our tests it moved some heavy elements' by next to nothing, and Bi's in Bi₂Se₃ by over half.", "We haven't compared a gradient at W with measurement, so the known error doesn't cover it."], "caution": "Some of these results are doubtful; see the notes after them.", "values": {"sites": {"W": {"Vzz_1e21_V_per_m2": -3.75, "asymmetry": 0.0}, "Mo": {"Vzz_1e21_V_per_m2": -1.56, "asymmetry": 0.17, "Vzz_axis": "towards a neighbouring W", "isotope": "95Mo", "quadrupole_coupling_size_MHz": 0.827, "highest_NQR_line_MHz": 0.247}}}, "structure": {"cell": {"a": 8.925, "c": 2.734}, "sites": [["W", "3a", 0, 0, 0], ["Mo", "9e", 0.5, 0, 0]], "relaxed_in": "r²SCAN", "starting_structure": "a calculated one from the Alexandria database"}, "ground_state": {"method": "r²SCAN", "program": "dft", "energy_above_hull_meV_per_atom": 4, "magnetic_order": "none"}, "notes_on_the_results": {"notes": ["At Mo, a coarser mesh of k-points changes the gradient by 8%.", "By Löwdin's projections, Mo's d orbitals hold 5.24 electrons, and dxy + dx²−y² − (dxz + dyz)/2 − dz² is −0.03, with z along the axis of Vzz. These counts move charge from anions to cations, so they compare only between sites with like neighbours, and to about 0.03 electron. A positive imbalance makes Vzz more positive, but uneven p orbitals, which aren't counted, often outweigh it.", "At W, a coarser mesh of k-points may change the gradient by up to a quarter, or by 0.04 × 10²¹ V/m² where it is small."]}, "run_times": {"this_property": ["r²SCAN single point with electric field gradients (4 atoms, 18,522 k-points): 19 s on 16 vCPUs (AMD EPYC).", "r²SCAN single point with electric field gradients (4 atoms, 5,832 k-points): 16 s on 4 vCPUs (AMD EPYC).", "r²SCAN single point (4 atoms, 3,456 k-points): 18 s on 4 vCPUs (AMD EPYC).", "Together these used 7.3 vCPU-minutes."]}}